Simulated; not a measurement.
{"material": "amorphous Y₀.₆Ge₀.₄O₁.₇ on 4H-SiC", "family": "amorphous insulators on GaN and silicon carbide", "design": {"channel": "4H-SiC", "host": "Y", "guest": "Ge", "share": 0.4, "nitrogen": 0}, "what": "one cell of amorphous Y₀.₆Ge₀.₄O₁.₇", "formula": "Y24Ge16O68", "method": "Quenched from the melt with the learned potential PET-MAD, which also gave the vibrations, and relaxed with its cell in r²SCAN (our DFT code). The gap with vibrations is from one snapshot, so its difference from the gap at rest is noisy. A gap is at Γ. It passes over one filled level for every 20 anions, and up to as many empty ones that are spread over fewer than ten atoms. The optical permittivity is from r²SCAN in VASP.", "check_against_measurements": {"summary": "Barriers for holes were compared with 18 photoemission values from three groups, mostly of simple oxides on GaN. A change of insulator within one group's values was 0.63 eV off, against 1.03 eV for predicting no change, but among the metal oxides alone it was hardly better than predicting no change. Barriers for electrons failed the same check (1.6 eV off, no better than no change), and oxynitrides, the interface's own dipole and the other properties are unchecked.", "properties": {"barrier for holes": {"bar": "missed, with an error in a change of 0.63 eV, where 0.5 was allowed and predicting no change gives 1.03", "least_change_taken_as_resolved": "0.65 eV"}}, "failed": {"barrier for electrons": "an error in a change of 1.63 eV, against a bar of 0.50 and 1.60 for predicting no change"}}, "known_limit": "Against 12 measured cases on GaN and SiC, ten of this method's conduction edges were within about 0.8 eV, as often high as low. MgO's was about 3 eV too low, and that of an oxide of Al and Ti 1.5 eV too high. So a change in the barrier for electrons between insulators was no better than predicting none.", "caveats": ["By our own rule, a cell is partly crystallised if its cations' strongest Bragg peak is over half a perfect crystal's. Glassy ones have 0.15 to 0.4 of it, and some lie between.", "The hybrid's gaps of these glasses can miss those of real films by about 2 eV either way. Silica's is 9.9 eV against a measured 8.9 (Afanas'ev and Stesmans, 2000), and MgO's barriers on GaN are 2.3 eV for holes and 0.1 for electrons, against a measured 1.2 and 2.8 (Supardan and colleagues, 2019)."], "quench_ps": 13.8, "partly_crystallised": false, "density_g_cm3": 4.802, "optical_permittivity_zz": 3.46, "gap_ev": {"r2scan": 3.465, "hse06": 4.546, "dielectric_dependent_pbe0": 5.668, "dielectric_dependent_pbe0_with_vibrations": 5.428}, "cations": {"Ge": {"anions_around": 4.375, "median_bond_angstrom": 1.787}, "Y": {"anions_around": 6.792, "median_bond_angstrom": 2.313}}, "largest_force_left_ev_angstrom": 0.044, "structure_from_learned_potential": {"lattice_angstrom": [[11.552, 0.0, 0.0], [0.0, 11.552, 0.0], [0.0, 0.0, 11.552]], "sites_fractional": [["Ge", 0.8913, 0.1963, 0.1987], ["O", 0.0668, 0.5964, 0.1623], ["O", 0.2736, 0.4761, 0.8685], ["Ge", 0.0018, 0.3574, 0.5847], ["Y", 0.7432, 0.3021, 0.4209], ["O", 0.5895, 0.3738, 0.074], ["O", 0.6594, 0.9779, 0.5967], ["Y", 0.9789, 0.5021, 0.301], ["O", 0.9769, 0.643, 0.8812], ["O", 0.9197, 0.0007, 0.5147], ["O", 0.4747, 0.7797, 0.8591], ["O", 0.1489, 0.9325, 0.5547], ["O", 0.6374, 0.1297, 0.4223], ["O", 0.6315, 0.6166, 0.4926], ["Y", 0.9662, 0.2379, 0.8852], ["Ge", 0.4187, 0.1691, 0.8156], ["Y", 0.4186, 0.4067, 0.9855], ["O", 0.1765, 0.4448, 0.3303], ["Ge", 0.5258, 0.5262, 0.5624], ["Y", 0.3534, 0.6147, 0.77], ["O", 0.4378, 0.2855, 0.4414], ["Ge", 0.2141, 0.8549, 0.9502], ["Y", 0.2295, 0.5602, 0.4945], ["Y", 0.8206, 0.7837, 0.3011], ["O", 0.2526, 0.9558, 0.3286], ["O", 0.514, 0.1841, 0.6543], ["O", 0.2948, 0.5196, 0.106], ["Y", 0.3066, 0.2809, 0.5836], ["O", 0.9587, 0.1048, 0.7403], ["O", 0.2927, 0.6994, 0.3682], ["O", 0.7258, 0.4971, 0.7471], ["O", 0.4344, 0.5272, 0.415], ["Y", 0.1324, 0.5442, 0.9806], ["Ge", 0.289, 0.9367, 0.1765], ["O", 0.9497, 0.361, 0.7246], ["Y", 0.6661, 0.2156, 0.0151], ["O", 0.6234, 0.3996, 0.3106], ["O", 0.3371, 0.9168, 0.0237], ["O", 0.3902, 0.8189, 0.2066], ["Y", 0.6259, 0.794, 0.5775], ["Ge", 0.6991, 0.8989, 0.0843], ["O", 0.7393, 0.1713, 0.2316], ["Ge", 0.4786, 0.3956, 0.3474], ["Y", 0.1109, 0.985, 0.7366], ["Y", 0.6638, 0.3121, 0.7235], ["Y", 0.1317, 0.7349, 0.2655], ["O", 0.5313, 0.6303, 0.6841], ["Ge", 0.251, 0.4161, 0.2061], ["O", 0.387, 0.345, 0.2313], ["O", 0.219, 0.1781, 0.4505], ["Y", 0.4354, 0.7246, 0.0431], ["Y", 0.0844, 0.0528, 0.4131], ["Ge", 0.2253, 0.184, 0.044], ["O", 0.8474, 0.8684, 0.1074], ["Y", 0.9913, 0.7967, 0.5263], ["O", 0.9858, 0.8505, 0.7148], ["O", 0.4303, 0.0345, 0.478], ["O", 0.3469, 0.2154, 0.9611], ["O", 0.2722, 0.9034, 0.807], ["O", 0.5246, 0.2738, 0.8592], ["O", 0.8828, 0.1641, 0.0511], ["O", 0.1806, 0.3099, 0.1192], ["O", 0.992, 0.0933, 0.2424], ["O", 0.6722, 0.0272, 0.0187], ["O", 0.0085, 0.4007, 0.9617], ["O", 0.076, 0.9042, 0.9171], ["O", 0.8167, 0.5994, 0.2647], ["O", 0.8068, 0.7597, 0.487], ["O", 0.777, 0.288, 0.88], ["O", 0.8924, 0.3279, 0.2699], ["Y", 0.7923, 0.5672, 0.578], ["O", 0.7699, 0.208, 0.599], ["O", 0.3905, 0.4648, 0.6225], ["Y", 0.9947, 0.981, 0.0755], ["Y", 0.668, 0.5288, 0.1565], ["O", 0.5062, 0.0972, 0.214], ["O", 0.9953, 0.8495, 0.333], ["O", 0.0636, 0.6382, 0.4186], ["O", 0.1526, 0.8735, 0.1261], ["O", 0.6304, 0.4047, 0.5545], ["O", 0.6259, 0.775, 0.0437], ["O", 0.1082, 0.1261, 0.9705], ["O", 0.4852, 0.5725, 0.9377], ["O", 0.1464, 0.4001, 0.5757], ["O", 0.2899, 0.1659, 0.7354], ["O", 0.7707, 0.7367, 0.7455], ["Ge", 0.891, 0.1173, 0.6036], ["Y", 0.3609, 0.1414, 0.3349], ["O", 0.4801, 0.0344, 0.8487], ["O", 0.7435, 0.5627, 0.9907], ["O", 0.8977, 0.4271, 0.4888], ["O", 0.9581, 0.6354, 0.6415], ["Ge", 0.5561, 0.0749, 0.5528], ["O", 0.6795, 0.9238, 0.2486], ["Ge", 0.4267, 0.9048, 0.7933], ["Ge", 0.4391, 0.711, 0.3181], ["Y", 0.8624, 0.4811, 0.879], ["Ge", 0.9246, 0.7223, 0.7639], ["O", 0.2656, 0.0936, 0.1612], ["O", 0.9912, 0.2129, 0.5257], ["O", 0.4971, 0.7948, 0.4275], ["O", 0.2682, 0.696, 0.6153], ["Ge", 0.6338, 0.0674, 0.2803], ["O", 0.2494, 0.7081, 0.9462], ["O", 0.5104, 0.6308, 0.2117], ["Y", 0.6397, 0.6486, 0.8576], ["Y", 0.3241, 0.8605, 0.5102], ["O", 0.4533, 0.8812, 0.6488]]}, "structure_after_r2scan": {"lattice_angstrom": [[11.288, -0.166, -0.148], [-0.166, 11.546, -0.239], [-0.148, -0.239, 11.642]], "sites_fractional": [["Ge", 0.8805, 0.1918, 0.1935], ["O", 0.0779, 0.5997, 0.1609], ["O", 0.2676, 0.4732, 0.8645], ["Ge", 0.9923, 0.3547, 0.5808], ["Y", 0.7446, 0.2909, 0.412], ["O", 0.5873, 0.3575, 0.0706], ["O", 0.6643, 0.9866, 0.5728], ["Y", 0.9836, 0.5046, 0.2913], ["O", 0.9779, 0.6459, 0.8834], ["O", 0.9117, 0.9915, 0.5073], ["O", 0.4764, 0.7786, 0.8647], ["O", 0.1521, 0.9349, 0.5588], ["O", 0.5915, 0.1318, 0.3988], ["O", 0.6284, 0.6236, 0.5006], ["Y", 0.9575, 0.2373, 0.8814], ["Ge", 0.4247, 0.1651, 0.8018], ["Y", 0.4098, 0.404, 0.9747], ["O", 0.1792, 0.4405, 0.3179], ["Ge", 0.5219, 0.5315, 0.568], ["Y", 0.3475, 0.6168, 0.7711], ["O", 0.4268, 0.2916, 0.4529], ["Ge", 0.2218, 0.8582, 0.9581], ["Y", 0.2305, 0.5574, 0.492], ["Y", 0.825, 0.7841, 0.3128], ["O", 0.2483, 0.9563, 0.3224], ["O", 0.5146, 0.1803, 0.6548], ["O", 0.3152, 0.5345, 0.1115], ["Y", 0.2954, 0.2827, 0.5895], ["O", 0.9548, 0.1051, 0.7299], ["O", 0.3012, 0.6991, 0.3819], ["O", 0.7267, 0.504, 0.7461], ["O", 0.4335, 0.527, 0.4192], ["Y", 0.1346, 0.5463, 0.9829], ["Ge", 0.3162, 0.9458, 0.1806], ["O", 0.9391, 0.3581, 0.7192], ["Y", 0.6477, 0.2097, 0.9903], ["O", 0.6247, 0.3956, 0.3134], ["O", 0.3575, 0.9167, 0.0303], ["O", 0.3701, 0.7976, 0.2093], ["Y", 0.6387, 0.8002, 0.5846], ["Ge", 0.7015, 0.8992, 0.0998], ["O", 0.7474, 0.1497, 0.2652], ["Ge", 0.4808, 0.3935, 0.3604], ["Y", 0.1202, 0.9952, 0.7415], ["Y", 0.6643, 0.3176, 0.7126], ["Y", 0.1504, 0.7467, 0.2638], ["O", 0.5287, 0.6353, 0.69], ["Ge", 0.2661, 0.4254, 0.2006], ["O", 0.3914, 0.3426, 0.2384], ["O", 0.2079, 0.177, 0.4545], ["Y", 0.4364, 0.7159, 0.0476], ["Y", 0.0752, 0.0419, 0.4089], ["Ge", 0.2355, 0.1838, 0.0368], ["O", 0.8537, 0.8874, 0.105], ["Y", 0.0092, 0.7876, 0.5321], ["O", 0.9967, 0.8495, 0.7163], ["O", 0.406, 0.0365, 0.4959], ["O", 0.3624, 0.1985, 0.9559], ["O", 0.2832, 0.912, 0.8165], ["O", 0.519, 0.2874, 0.8444], ["O", 0.8641, 0.1594, 0.0451], ["O", 0.2164, 0.3312, 0.0816], ["O", 0.9959, 0.1049, 0.2372], ["O", 0.6404, 0.0389, 0.0924], ["O", 0.0048, 0.4013, 0.9622], ["O", 0.0856, 0.9126, 0.9156], ["O", 0.8208, 0.6019, 0.2629], ["O", 0.817, 0.7529, 0.492], ["O", 0.7694, 0.2874, 0.8725], ["O", 0.8789, 0.3332, 0.2515], ["Y", 0.7931, 0.5655, 0.5741], ["O", 0.758, 0.203, 0.5862], ["O", 0.3816, 0.4698, 0.6233], ["Y", 0.013, 0.99, 0.0753], ["Y", 0.6703, 0.5181, 0.1604], ["O", 0.4604, 0.0282, 0.2316], ["O", 0.0065, 0.8506, 0.3381], ["O", 0.0691, 0.6378, 0.4134], ["O", 0.165, 0.8731, 0.1169], ["O", 0.6242, 0.4098, 0.5514], ["O", 0.6284, 0.7821, 0.0352], ["O", 0.1058, 0.1366, 0.963], ["O", 0.4855, 0.5693, 0.9343], ["O", 0.1397, 0.4007, 0.5727], ["O", 0.285, 0.1569, 0.7321], ["O", 0.7744, 0.7448, 0.7487], ["Ge", 0.8804, 0.1107, 0.5942], ["Y", 0.352, 0.1429, 0.3466], ["O", 0.5043, 0.043, 0.8483], ["O", 0.7389, 0.5606, 0.9957], ["O", 0.8936, 0.4252, 0.4829], ["O", 0.9636, 0.6316, 0.6457], ["Ge", 0.5496, 0.0751, 0.5423], ["O", 0.6763, 0.9058, 0.2581], ["Ge", 0.4389, 0.9056, 0.8031], ["Ge", 0.4463, 0.7166, 0.3224], ["Y", 0.8589, 0.4836, 0.8825], ["Ge", 0.9312, 0.7241, 0.7658], ["O", 0.2529, 0.0996, 0.1578], ["O", 0.9751, 0.2107, 0.5153], ["O", 0.5063, 0.8089, 0.4308], ["O", 0.2606, 0.6975, 0.619], ["Ge", 0.6159, 0.049, 0.2612], ["O", 0.2507, 0.7093, 0.9419], ["O", 0.5301, 0.6406, 0.221], ["Y", 0.642, 0.653, 0.8601], ["Y", 0.3274, 0.8588, 0.5212], ["O", 0.4672, 0.8825, 0.6591]]}, "run_times": ["r²SCAN and HSE06 on the channel's crystal in our DFT code (8 atoms): 8 s on 16 vCPUs (Intel Xeon).", "melt, quench and vibrations of the glass with PET-MAD, 6 runs (108 atoms): 858 to 2,234 s each on 4 vCPUs (AMD EPYC, Intel Xeon).", "r²SCAN relaxation of the glass in our DFT code, 6 runs (108 atoms): 226 to 385 s each on 16 vCPUs (AMD EPYC, Intel Xeon).", "levels of the glass in our DFT code, once with HSE06 and twice with dielectric-dependent PBE0, 6 runs (108 atoms): 315 to 548 s each on 16 vCPUs (AMD EPYC).", "melt and quench of the insulator on the channel with PET-MAD, 10 runs (280 atoms): 700 to 2,148 s each on 16 vCPUs (AMD EPYC, Intel Xeon).", "r²SCAN relaxation of the stack in our DFT code, 10 runs (376 atoms): 176 to 709 s each on 16 vCPUs (AMD EPYC, Intel Xeon)."]}